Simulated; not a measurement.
{"formula": "Ca2CoIr3Ge4", "space_group": "P-4m2", "property": "Mössbauer parameters", "of": {"nucleus": "193Ir"}, "method": {"name": "r²SCAN", "program": "dft", "known_error": "These runs use the DFT code's usual PAW data, as the ground state did."}, "notes": ["The hyperfine field rests on the calculated magnetic order, leaves out its orbital and dipolar parts, which can be as large, and isn't given as a value. It has hardly been tested at this nucleus, and may be several times off.", "Spin–orbit coupling is left out, which can move the gradients at and beside Ir. In our tests it moved some heavy elements' by next to nothing, and Bi's in Bi₂Se₃ by over half.", "The gradients are those of the magnetic state, whose order, uneven filling of the orbitals or slight distortion can give a site a gradient or an asymmetry that the structure's symmetry forbids.", "The remaining notes are on the crystal's structure and ground state.", "r²SCAN puts the magnetic metals Cr, Fe and Co too low in energy beside many of their compounds, so one that has been made can seem unstable, most of all where that element is among its competing phases."], "caution": "The crystal's structure or ground state is in some doubt; see the notes after the results.", "values": {"sites": {"Ir1": {"isomer_shift_mm_per_s": 0.1, "quadrupole_splitting_mm_per_s": 1.86, "Vzz_1e21_V_per_m2": 12.0, "asymmetry": 0.11, "Vzz_axis": "along c", "contact_hyperfine_field_T": null}, "Ir2": {"isomer_shift_mm_per_s": 0.96, "quadrupole_splitting_mm_per_s": -2.07, "Vzz_1e21_V_per_m2": -13.4, "asymmetry": 0.17, "Vzz_axis": "along c (towards a neighbouring Ge)", "contact_hyperfine_field_T": null}}, "mean_isomer_shift_mm_per_s": 0.67}, "structure": {"cell": {"a": 4.148, "c": 10.222}, "sites": [["Ca", "2g", 0, 0.5, 0.2451], ["Co", "1a", 0, 0, 0], ["Ir", "1b", 0.5, 0.5, 0], ["Ir", "2g", 0, 0.5, 0.6319], ["Ge", "1c", 0.5, 0.5, 0.5], ["Ge", "1d", 0, 0, 0.5], ["Ge", "2g", 0, 0.5, 0.8755]], "relaxed_in": "r²SCAN", "starting_structure": "a calculated one from the Alexandria database"}, "ground_state": {"method": "r²SCAN", "program": "dft", "energy_above_hull_meV_per_atom": 68, "magnetic_order": "antiferromagnetic"}, "notes_on_the_results": {"notes": ["The parameters are for atoms at rest. Velocities are for the γ ray of 73 keV. The splitting has the sign of eQVzz, for the ground level's tabulated quadrupole moment Q of +751 mb (Stone, IAEA, INDC(NDS)-0833, 2021). A site's number counts its element's sites in the structure's order.", "At Ir1 the calculation gives a contact hyperfine field of zero.", "At Ir2 the calculation gives a contact hyperfine field of size 0.0 to 3.5 T.", "By Löwdin's projections in the DFT code, Ir1's d orbitals hold 8.14 electrons, and dxy + dx²−y² − (dxz + dyz)/2 − dz² is −0.20, with z along the axis of Vzz; Ir2's d orbitals hold 8.18 electrons, and dxy + dx²−y² − (dxz + dyz)/2 − dz² is +0.02, with z along the axis of Vzz. These counts move charge from anions to cations, so they compare only between sites with like neighbours, and to about 0.03 electron. A positive imbalance makes Vzz more positive, but uneven p orbitals, which aren't counted, often outweigh it.", "The isomer shift is against Ir metal, from the density at the nucleus by a straight line that is fitted to the measured shifts of 7 sites. So few sites make the known error itself unsure, and five of them are complex ions, which we calculated in salts of our own choice.", "The remaining notes are on the crystal's structure and ground state.", "Only some starts reach its moments, and DFT often gives such a metal moments that the real one lacks, so this one's may not be real.", "In its magnetic order, a distortion strains the crystal by up to 0.3% and shifts atoms by up to 0.01 Å, which is averaged out in the structure that is given."]}, "run_times": {"this_property": ["r²SCAN single point with electric field gradients (20 atoms, 540 k-points, spin-polarised): 6.8 min on 16 vCPUs (Intel Xeon).", "r²SCAN single point with electric field gradients on a coarser k-mesh as a check (20 atoms, 270 k-points, spin-polarised): 3.0 min on 16 vCPUs (Intel Xeon).", "r²SCAN single point (20 atoms, 288 k-points, spin-polarised): 3.2 min on 16 vCPUs (AMD EPYC).", "Together these used 3.5 vCPU-hours."]}}